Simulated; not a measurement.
{"formula": "Sr5Ag2O8", "space_group": "I4/mmm", "property": "electric field gradients and quadrupole couplings", "method": {"name": "r²SCAN", "program": "dft", "known_error": "In our tests on 74 crystals, 83 quadrupole couplings of various elements lay typically 10% from the measured ones, and within 25% four times in five, though small ones can be far off."}, "notes": ["The gradients are for atoms at rest. Vzz is the tensor's principal value of largest size. A coupling is the size of eQVzz/h, for the isotope's tabulated quadrupole moment Q (Stone, IAEA, INDC(NDS)-0833, 2021). A site's number counts its element's sites in the structure's order.", "The remaining notes are on the crystal's structure and ground state.", "In our tests on oxides and fluorides of Cu or Ag that is beyond divalent, the gap in r²SCAN was typically 45 to 65% narrower than HSE06's, which may itself be too wide."], "values": {"sites": {"Ag": {"Vzz_1e21_V_per_m2": 3.23, "asymmetry": 0.0}, "Sr1": {"Vzz_1e21_V_per_m2": -1.93, "asymmetry": 0.0, "isotope": "87Sr", "quadrupole_coupling_size_MHz": 14.3, "highest_NQR_line_MHz": 2.38}, "Sr2": {"Vzz_1e21_V_per_m2": 5.82, "asymmetry": 0.24, "isotope": "87Sr", "quadrupole_coupling_size_MHz": 43.0, "highest_NQR_line_MHz": 7.13}, "O": {"Vzz_1e21_V_per_m2": 13.5, "asymmetry": 0.12, "Vzz_axis": "at right angles to c (towards a neighbouring Ag)", "isotope": "17O", "quadrupole_coupling_size_MHz": 8.36, "highest_NQR_line_MHz": 2.5}}}, "structure": {"cell": {"a": 8.317, "c": 6.498}, "sites": [["Ag", "4d", 0, 0.5, 0.25], ["Sr", "2a", 0, 0, 0], ["Sr", "8h", 0.2772, 0.2772, 0], ["O", "16n", 0, 0.2573, 0.238]], "relaxed_in": "r²SCAN", "starting_structure": "a calculated one, made by putting other elements into a structure from the Materials Project or the Crystallography Open Database and relaxing it with the learned potential PET-OMat"}, "ground_state": {"method": "r²SCAN", "program": "dft", "energy_above_hull_meV_per_atom": 0, "magnetic_order": "none"}, "notes_on_the_results": {"notes": ["Among the atoms of O, Vzz lies along 4 different directions.", "By Löwdin's projections, O's p orbital along the axis of Vzz holds 1.44 electrons, and the two across it 1.76 each on average. These counts move charge from anions to cations, so they compare only between sites with like neighbours, and to about 0.03 electron. In our tests such counts followed large changes of a gradient, but not always those of about 10%."]}, "run_times": {"this_property": ["r²SCAN single point with electric field gradients (15 atoms, 192 k-points): 10 s on 4 vCPUs (AMD EPYC).", "r²SCAN single point (15 atoms, 192 k-points): 17 s on 4 vCPUs (AMD EPYC).", "Together these used 1.8 vCPU-minutes."]}}